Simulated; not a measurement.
{"material": "amorphous Zn₄₆Al₃₆In₁₈ oxide", "family": "amorphous oxide semiconductors", "design": {"base": "Zn", "second": "In", "second_percent": 18, "third": "Al", "third_percent": 36, "fourth": null, "fourth_percent": 0}, "nominal_atomic_percent": {"Al": 15.86, "In": 7.93, "O": 55.95, "Zn": 20.26}, "method": "The learned potential PET-MAD-S 1.6 cooled 6 melts of about 101 atoms (starting temperature 3400 to 3600 K) at 74 to 79 K/ps, with its pressure corrected to DFT's, to 45% of their starting temperature, and then to 300 K in a few ps. r²SCAN+rVV10 then relaxed each glass's atoms and volume at 0 K. Springs kept the hot anions from pairing. So fast a quench leaves more disorder than a real glass has, and the composition may really crystallise or unmix. VASP then calculated the cells in r²SCAN+rVV10 at one k-point, without spin. A cell counts as relaxed if no force is over 0.15 eV/Å. A learned potential proposes how the ions follow a strain or a field, and directions in which it slides are pinned. That can leave one cell's modulus a fifth too high. The moduli are Voigt's averages, an upper bound. Neighbours are counted within 1.32 times the cation's usual distance to its three nearest anions, and their means are over the cations. The mean bond length averages each kind of bond's median. The formation energy is from the elements' crystals and molecules, whose runs had their own cutoff and k-meshes, with no correction. The electrons' responses are plain r²SCAN's. The spectrum is of independent electrons on a finer mesh, with the empty bands raised by HSE06's shift. Tauc's line is fitted where α is 30,000 to 200,000 per cm, and no gap is given where it ends well below the cells' lowest transitions. The index is at 633 nm, from ε∞ in a finite field, with that spectrum's dispersion.", "check_against_measurements": {"summary": "Against measurements on dense films and bulk glasses of oxides and oxynitrides, this method's mean error, and its root-mean-square error in a change, were: density 1% low and 5% (45 cases); Young's modulus 18% low and 21% (29 cases); index 1% high and 3% (34 cases); dielectric constant κ 3% low and 37% (76 cases); Tauc gap 13% low and 23% (31 cases, and 1 with no value). Over amorphous materials of all sorts, they were 1% high and 2% for 50 bond lengths, and 1% high and 13% for 53 coordination numbers. No formation energy or thermal conductivity was compared.", "properties": {"density": {"bar": "met", "least_change_taken_as_resolved": "12%"}, "Young's modulus": {"bar": "missed, with an error in a change of 21% (23% among films), against a bar of 11% and 64% for predicting no change", "least_change_taken_as_resolved": "26%"}, "refractive index": {"bar": "missed, with an error in a change of 4.1% among films, against a bar of 3.5% and 19% for predicting no change", "least_change_taken_as_resolved": "7%"}, "dielectric constant κ": {"bar": "missed, with an error in a change of 37% (45% among films), against a bar of 15% and 90% for predicting no change", "least_change_taken_as_resolved": "57%"}, "mean bond length": {"bar": "missed, with an error in a change of 2.7% among films, against a bar of 2% and 22% for predicting no change", "least_change_taken_as_resolved": "4%"}, "mean coordination number": {"bar": "missed, with an error in a change of 13% (15% among films), against a bar of 10% and 69% for predicting no change", "least_change_taken_as_resolved": "17%"}}}, "density_g_per_cm3": {"mean": 4.987, "standard_error": 0.037, "cells": 6}, "youngs_modulus_gpa": {"mean": 112.602, "standard_error": 4.995, "cells": 6}, "refractive_index": {"mean": 1.896, "standard_error": 0.003, "cells": 4}, "static_dielectric_constant": {"mean": 12.236, "standard_error": 0.743, "cells": 4}, "mean_coordination": {"mean": 4.56, "standard_error": 0.045, "cells": 6}, "mean_bond_length_angstrom": {"mean": 1.959, "standard_error": 0.006, "cells": 6}, "formation_energy_ev_per_atom": {"mean": -2.246, "standard_error": 0.003, "cells": 6}, "reuss_lower_bound_on_youngs_modulus_gpa": 103.757, "neighbours": {"Al": {"O": {"number": 4.427, "median_distance_angstrom": 1.789}}, "In": {"O": {"number": 5.604, "median_distance_angstrom": 2.166}}, "O": {"Al": {"number": 1.257, "median_distance_angstrom": 1.789}, "In": {"number": 0.796, "median_distance_angstrom": 2.166}, "Zn": {"number": 1.536, "median_distance_angstrom": 1.992}}, "Zn": {"O": {"number": 4.254, "median_distance_angstrom": 1.992}}}, "notes_on_the_results": {"remarks": ["HSE06's highest filled and lowest empty levels at Γ, which may be a defect's, lie 3.07, 3.16, 2.98, 3.18 eV apart in the cells. It puts the six levels on each side of the gap 1.23 eV further apart, on average, than r²SCAN does.", "No Tauc gap is given, since the fitted line ends below the cells' lowest transitions.", "The cells' own indices are 1.900, 1.890, 1.893, 1.902, and those cells' mean density is 4.971 g/cm³."]}, "run_times": ["melt and quench on the learned potential PET-MAD-S 1.6 (with VASP's single points, to correct its pressure), 6 runs (100 to 102 atoms): 2,926 to 3,509 s each on 16 vCPUs (AMD EPYC).", "r²SCAN+rVV10 relaxation in VASP, 6 runs (100 to 102 atoms): 529 to 3,512 s each on 16 vCPUs (AMD EPYC, Intel Xeon).", "r²SCAN response to a field in VASP, 4 runs (100 to 102 atoms): 1,446 to 2,490 s each on 16 vCPUs (AMD EPYC).", "r²SCAN+rVV10 force constants in VASP, 4 runs (100 to 102 atoms): 1,572 to 1,807 s each on 16 vCPUs (AMD EPYC, Intel Xeon).", "r²SCAN+rVV10 elastic constants in VASP, 6 runs (100 to 102 atoms): 1,835 to 3,130 s each on 16 vCPUs (AMD EPYC, Intel Xeon).", "HSE06 levels in VASP, 4 runs (100 to 102 atoms): 185 to 309 s each on 16 vCPUs (AMD EPYC).", "r²SCAN optical spectrum in VASP, 4 runs (100 to 102 atoms): 1,242 to 1,897 s each on 16 vCPUs (AMD EPYC, Intel Xeon)."]}